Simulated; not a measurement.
{"formula": "K3ReH6", "space_group": "Fm-3m", "property": "electric field gradients and quadrupole couplings", "method": {"name": "r²SCAN", "program": "dft", "known_error": "In our tests on 74 crystals, none a known magnet or with a U, 83 quadrupole couplings lay typically 10% from the measured ones, but small ones can be far off, and in four salts with nearly degenerate d orbitals Fe's Mössbauer splittings were mostly 1.6 to 3 times too large."}, "notes": ["The gradients are for atoms at rest. Vzz is the tensor's principal value of largest size. A coupling is the size of eQVzz/h, for the isotope's tabulated quadrupole moment Q (Stone, IAEA, INDC(NDS)-0833, 2021). A site's number counts its element's sites in the structure's order.", "Spin–orbit coupling is left out, which can move the gradients at and beside Re. In our tests it moved some heavy elements' by next to nothing, and Bi's in Bi₂Se₃ by over half.", "Our tests had no ²H.", "The remaining notes are on the crystal's structure and ground state.", "With spin–orbit coupling a gap in r²SCAN is usually too narrow, so it needn't be nearer the real one than the gap without.", "The magnetic orders were compared without spin–orbit coupling, which is strong on Re, and can change which is lowest.", "r²SCAN can choose the wrong magnetic order, or give one to a crystal that really has none."], "caution": "The crystal's structure or ground state is in some doubt; see the notes after the results.", "values": {"sites": {"K1": {"Vzz_1e21_V_per_m2": 0.161, "asymmetry": 0.0, "isotope": "39K", "quadrupole_coupling_size_MHz": 0.235, "highest_NQR_line_MHz": 0.117}, "K2": {"Vzz_1e21_V_per_m2": -0.78, "asymmetry": 0.0, "isotope": "39K", "quadrupole_coupling_size_MHz": 1.14, "highest_NQR_line_MHz": 0.569}, "Re": {"Vzz_1e21_V_per_m2": null}, "H": {"Vzz_1e21_V_per_m2": 1.12, "asymmetry": 0.23, "Vzz_axis": "along ⟨100⟩ (towards a neighbouring Re)", "isotope": "2H", "quadrupole_coupling_size_MHz": 0.077, "highest_NQR_line_MHz": 0.062}}}, "structure": {"cell": {"a": 8.545}, "sites": [["K", "4a", 0, 0, 0], ["K", "8c", 0.25, 0.25, 0.25], ["Re", "4b", 0.5, 0.5, 0.5], ["H", "24e", 0.2926, 0, 0]], "relaxed_in": "r²SCAN", "starting_structure": "a calculated one from the Materials Project"}, "ground_state": {"method": "r²SCAN", "program": "dft", "energy_above_hull_meV_per_atom": 160, "magnetic_order": "antiferromagnetic"}, "notes_on_the_results": {"notes": ["In 10²¹ V/m², Vzz comes out as +37.2 (asymmetry 0.00) at Re. That isn't given as a value, since this run lacks the harder PAW data that we use for that element.", "The gradients are those of the magnetic state, whose order, uneven filling of the orbitals or slight distortion can give a site a gradient or an asymmetry that the structure's symmetry forbids. Where it makes a site's atoms differ, the largest is given. Vzz runs from +1.08 to +1.12 at H. An NQR line leaves out the hyperfine field of that order, which would split it.", "The remaining notes are on the crystal's structure and ground state.", "In its magnetic order, a distortion strains the crystal by up to 0.5% and shifts atoms by up to 0.02 Å, which is averaged out in the structure that is given.", "Without a U, the gap in r²SCAN of a compound with moments on an open d shell can be several times too narrow."]}, "run_times": {"this_property": ["r²SCAN single point with electric field gradients (20 atoms, 108 k-points, spin-polarised): 31 s on 4 vCPUs (AMD EPYC)."]}}